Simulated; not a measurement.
{"film": "amorphous La₂O₃", "guest": "Fe", "charge": "+2", "method": "Plane-wave PAW DFT in our DFT code, at Γ, in fixed periodic cells with one added atom of the guest. Many starts were proposed by a learned potential, and r²SCAN found every structure here, with a cutoff of 330 eV, coarse grids and a held total spin. Energies are single points at those structures, with a free spin and the program's search for lower electronic states, in r²SCAN, r²SCAN+rVV10 and PBEsol at 570 eV, and in HSE06 and DD-PBE0 at 510 eV. (The cutoffs are smooth, and the program's warnings quote their upper ends, 10% higher.) Another method may prefer another site, spin or path than r²SCAN's. DD-PBE0 is PBE0 with 1/ε∞ of exact exchange, here 0.24. A full shell with a wide gap was tested for a magnetic state only in r²SCAN. There is no spin–orbit coupling, and no thermal or zero-point term. A cell's highest filled and lowest empty Kohn–Sham levels are given where they lie at the guest, shifted for its images, which can put them outside the gap.", "cells": "The film is modelled by 6 periodic cells, with no surface, which were chosen from 9 for a low energy and a wide gap. First the learned potential PET-MAD-S 1.6 quenched them from the melt at a median rate of about 400 K/ps, with springs to keep hot anions from pairing. r²SCAN, in an earlier build of our DFT code, then aged each by keeping whichever of over 100 local disturbances lowered it, and r²SCAN+rVV10 relaxed it to zero stress. This record uses 2 of them. Cell 2 is left out, as its film partly crystallised during the searches.", "check_against_measurements": "This film and charge haven't been checked. In the method's main check, which it missed, singly charged ions' barriers in SiO₂ and As₂Se₃ were about a quarter too low. Six looser comparisons were from 56% too low to 31% too high, and four disputed or doubtful measurements were missed by factors of 2 to 9.", "known_errors": "Cells' barriers scatter by a median 21% of their mean. A missed chain leaves a barrier too high, and a missed site too low. Searched twice as hard from another seed, 11 barriers under 2.8 eV moved by a mean of 7% (37% at worst). Higher ones are usually too high: 11 moved by a mean of 12% (39% at worst), mostly downwards. The RPA, at r²SCAN's structures, differed from 113 full shells' barriers by a mean of 4%, and VASP's r²SCAN from 14 barriers by 1%. In cells four times as large, 9 barriers at charge +1 moved by a mean of 1.4%, and 3 other saddles weren't found again. Real films have rarer and deeper traps, and other defects, than a few small cells do.", "film_alone": {"atoms_in_a_cell": {"La": 42, "O": 63}, "density_g_per_cm3": 6.2, "r²SCAN_permittivity_at_Γ_as_a_median_of_three_cells": {"static": 26.45, "optical": 4.24}, "gap_at_Γ_eV": {"r²SCAN": 3.77, "r²SCAN+rVV10": 3.68, "PBEsol": 3.3, "HSE06": 4.79, "DD-PBE0": 5.44}}, "definitions": "A cell's barrier is the highest top on the lowest chain of hops found that takes the guest from its lowest site to a site at least 10 Å away, and counts from the lowest site. The search, in r²SCAN, pulled the guest from the low sites in many directions, ran elastic bands between some of them, converged the saddles that mattered, and relaxed to both sides of each. The other methods were run only at the first site and r²SCAN's one or two highest tops, so they can miss their own highest. It's that atom's own barrier, with no field and no other defect. The charge is the whole cell's, and the barrier has no correction for its images. The film's strain energy is that of its atoms as they stand, with the guest taken away, over the untouched film. Its lasting change compares the last site with the first, each emptied and relaxed. Two of the film's atoms count as bonded up to 0.33 Å over their covalent radii's sum, unless both are Si, Ge, B or P and they share two or more N, O or C neighbours. A bond is listed as broken or made only if their distance also changes by over 0.5 Å, and a metal's contacts with metals, Si or Ge aren't listed.", "this_charge's_mean_energy_over_the_stablest_at_mid-gap_eV": {"r²SCAN": 0.22, "HSE06": 0.24}, "mean_barrier_eV": {"r²SCAN": 2.59, "r²SCAN+rVV10": 2.61, "PBEsol": 2.45, "HSE06": 2.69, "DD-PBE0": 2.7}, "methods_spread_percent_of_r²SCAN's": 10, "methods_agree_on_the_cells'_order": true, "rates": {"about": "log₁₀ of the rate a second of such a move, from each method's mean barrier, with an assumed prefactor of 10¹³ a second, no field, and the film and the charge unchanged. An error of 0.2 eV is 1.5 powers of ten at 400 °C.", "100 °C": {"r²SCAN": -22.0, "r²SCAN+rVV10": -22.3, "PBEsol": -20.1, "HSE06": -23.3, "DD-PBE0": -23.5, "r²SCAN's_slowest_and_fastest_cells": [-24.5, -19.5]}, "400 °C": {"r²SCAN": -6.4, "r²SCAN+rVV10": -6.5, "PBEsol": -5.3, "HSE06": -7.1, "DD-PBE0": -7.2, "r²SCAN's_slowest_and_fastest_cells": [-7.8, -5.0]}}, "by_cell": {"cell 1": {"search": "10 paths that a learned potential proposed, 262 pulls and 14 bands met 157 sites and 52 converged saddles, in 18,208 force calls, of which the last 2,182 gained little or nothing.", "barrier_eV": {"r²SCAN": 2.78, "r²SCAN+rVV10": 2.78, "PBEsol": 2.54, "HSE06": 2.89, "DD-PBE0": 2.9}, "r²SCAN": {"lowest_site": {"film's_bonds_changed": {"broken": {"La–O": 14}, "made": {"La–O": 8}}, "neighbours_Å": "O 1.89, O 1.90, O 2.00, O 2.10", "guest's_Bader_charge_e": 1.26, "cell's_moment_μB": 4.0, "guest's_Hirshfeld_moment_μB": 3.42, "highest_filled_level": {"over_the_film's_valence_edge_eV": 1.83, "share_on_the_guest": 0.76}, "film's_strain_energy_eV": 3.0, "atoms_within_3.6_Å_of_the_guest_xyz": "O -1.78 -0.51 0.40; O 1.22 -1.31 0.61; O 1.03 0.80 -1.52; O 0.31 1.86 0.92; La 1.86 0.13 2.59; La -1.50 2.73 -0.79; La -0.34 -0.04 -3.27; La 2.79 -1.12 -1.32; La -2.25 0.56 2.50; O -2.22 1.21 -2.37; La 2.41 2.53 -0.49"}, "highest_top": {"distance_from_the_lowest_site_Å": 6.2, "film's_bonds_changed_since_then": {"broken": {"La–O": 15}, "made": {"La–O": 18}}, "neighbours_Å": "O 1.83, O 1.87, O 1.93, O 2.51, La 2.72", "guest's_Bader_charge_e": 1.2, "cell's_moment_μB": 4.0, "guest's_Hirshfeld_moment_μB": 3.34, "highest_filled_level": {"over_the_film's_valence_edge_eV": 1.01, "share_on_the_guest": 0.73}, "lowest_empty_level": {"over_the_film's_valence_edge_eV": 2.78, "share_on_the_guest": 0.65}, "film's_strain_energy_eV": 3.77, "atoms_within_3.6_Å_of_the_guest_xyz": "O 0.71 1.57 -0.63; O -1.83 -0.11 -0.38; O 0.97 -0.88 1.43; O 0.16 -2.37 -0.82; La -1.13 -2.09 1.33; La 2.79 -0.89 -0.25; La -1.34 1.64 -2.11; O -1.79 0.93 2.63; La 0.56 0.37 3.36"}, "hops": [{"top_eV": 1.12, "neighbours_at_the_top_Å": "O 1.83, O 1.88, O 2.17", "next_site_eV": 0.76, "neighbours_there_Å": "O 1.82, O 1.87, O 1.95, La 3.14", "guest_moves_Å": 1.5, "film's_largest_move_Å": 1.9, "lesser_sites_passed": 2}, {"top_eV": 2.55, "neighbours_at_the_top_Å": "O 1.83, O 1.92, O 2.21, O 2.47", "next_site_eV": 1.52, "neighbours_there_Å": "O 1.88, O 1.93, O 1.98, O 1.98, La 2.84", "guest_moves_Å": 4.4, "film's_largest_move_Å": 1.1, "lesser_sites_passed": 5}, {"top_eV": 2.49, "neighbours_at_the_top_Å": "O 1.89, O 1.91, O 1.99, O 2.13, La 2.77, La 2.87, La 2.90", "next_site_eV": 1.63, "neighbours_there_Å": "O 1.84, O 1.88, O 2.11, O 2.12, La 2.83", "guest_moves_Å": 2.6, "film's_largest_move_Å": 1.3, "lesser_sites_passed": 2}, {"top_eV": 2.78, "neighbours_at_the_top_Å": "O 1.83, O 1.87, O 1.93, O 2.51, La 2.72", "next_site_eV": 2.05, "neighbours_there_Å": "O 1.88, O 1.94, O 2.03, O 2.09, La 2.83, La 2.88", "guest_moves_Å": 3.5, "film's_largest_move_Å": 1.3, "lesser_sites_passed": 6}, {"top_eV": 2.58, "neighbours_at_the_top_Å": "O 1.89, O 1.89, O 1.97, O 2.45, La 2.80", "next_site_eV": 1.48, "neighbours_there_Å": "O 1.83, O 1.84, O 1.84", "guest_moves_Å": 2.0, "film's_largest_move_Å": 1.1, "lesser_sites_passed": 1}, {"top_eV": 1.96, "neighbours_at_the_top_Å": "O 1.87, O 1.87, O 1.93, O 2.48", "next_site_eV": 1.29, "neighbours_there_Å": "O 1.87, O 1.87, O 1.88, La 2.81", "guest_moves_Å": 2.5, "film's_largest_move_Å": 1.1, "lesser_sites_passed": 3}], "film's_bonds_changed_at_the_end": {"broken": {"La–O": 11}, "made": {"La–O": 17}}, "lasting_change_in_the_film_eV": -0.39}}, "cell 3": {"search": "5 paths that a learned potential proposed, 231 pulls and 13 bands met 163 sites and 37 converged saddles, in 17,792 force calls, of which the last 563 gained little or nothing.", "barrier_eV": {"r²SCAN": 2.41, "r²SCAN+rVV10": 2.45, "PBEsol": 2.37, "HSE06": 2.49, "DD-PBE0": 2.5}, "r²SCAN": {"lowest_site": {"film's_bonds_changed": {"broken": {"La–O": 21}, "made": {"La–O": 22}}, "neighbours_Å": "O 1.85, O 1.86, O 1.88", "guest's_Bader_charge_e": 1.17, "cell's_moment_μB": 4.0, "guest's_Hirshfeld_moment_μB": 3.41, "highest_filled_level": {"over_the_film's_valence_edge_eV": 1.25, "share_on_the_guest": 0.8}, "film's_strain_energy_eV": 4.05, "atoms_within_3.6_Å_of_the_guest_xyz": "O -0.81 -1.61 -0.44; O 1.63 0.81 -0.36; O -0.86 1.27 1.09; La 1.01 2.93 0.87; La 0.04 0.21 3.24; La -2.56 -0.84 -1.91; La 2.77 -0.90 -1.69; O -2.39 1.51 -1.85; O -1.53 -1.59 2.75"}, "highest_top": {"distance_from_the_lowest_site_Å": 8.9, "film's_bonds_changed_since_then": {"broken": {"La–O": 28}, "made": {"La–O": 26}}, "neighbours_Å": "O 1.81, O 1.84, O 1.92, La 3.01", "guest's_Bader_charge_e": 1.15, "cell's_moment_μB": 4.0, "guest's_Hirshfeld_moment_μB": 3.38, "highest_filled_level": {"over_the_film's_valence_edge_eV": 0.49, "share_on_the_guest": 0.78}, "lowest_empty_level": {"over_the_film's_valence_edge_eV": 2.98, "share_on_the_guest": 0.76}, "film's_strain_energy_eV": 5.63, "atoms_within_3.6_Å_of_the_guest_xyz": "O -1.33 1.01 0.68; O 1.84 -0.02 -0.04; O -0.61 -1.74 -0.51; La 1.19 -1.19 2.50; La 0.37 -1.45 -2.79; La -2.88 -1.41 -0.81; La -0.16 2.63 2.20"}, "hops": [{"top_eV": 1.24, "neighbours_at_the_top_Å": "O 1.81, O 1.83, O 1.93", "next_site_eV": 0.08, "neighbours_there_Å": "O 1.85, O 1.85, O 1.89", "guest_moves_Å": 0.5, "film's_largest_move_Å": 1.6, "lesser_sites_passed": 2}, {"top_eV": 1.8, "neighbours_at_the_top_Å": "O 1.86, O 1.90, O 1.93, O 2.51", "next_site_eV": 1.16, "neighbours_there_Å": "O 1.83, O 1.86, O 1.88", "guest_moves_Å": 1.9, "film's_largest_move_Å": 3.2, "lesser_sites_passed": 5}, {"top_eV": 2.4, "neighbours_at_the_top_Å": "O 1.87, O 1.90, O 1.96", "next_site_eV": 0.16, "neighbours_there_Å": "O 1.87, O 1.88, O 1.90, La 2.97, La 3.44", "guest_moves_Å": 7.8, "film's_largest_move_Å": 2.0, "lesser_sites_passed": 13}, {"top_eV": 1.17, "top_is": "the highest point of a pull or a band, as no saddle converged", "neighbours_at_the_top_Å": "O 1.87, O 1.89, O 1.97, La 2.92, La 3.11", "next_site_eV": 0.4, "neighbours_there_Å": "O 1.85, O 1.89, O 1.91", "guest_moves_Å": 1.3, "film's_largest_move_Å": 1.2}, {"top_eV": 2.41, "neighbours_at_the_top_Å": "O 1.81, O 1.84, O 1.92, La 3.01", "next_site_eV": 1.63, "neighbours_there_Å": "O 1.83, O 1.85, O 1.94, La 3.83", "guest_moves_Å": 1.7, "film's_largest_move_Å": 2.4, "lesser_sites_passed": 1}, {"top_eV": 2.19, "neighbours_at_the_top_Å": "O 1.87, O 2.02, O 2.09, O 2.42", "next_site_eV": 1.65, "neighbours_there_Å": "O 1.90, O 1.99, O 2.07, O 2.08", "guest_moves_Å": 1.9, "film's_largest_move_Å": 0.6}], "film's_bonds_changed_at_the_end": {"broken": {"La–O": 29}, "made": {"La–O": 26}}, "lasting_change_in_the_film_eV": 1.28}}}, "doubts": ["Some of these results are doubtful; see the notes after them."], "notes_on_the_results": {"doubts": ["In cell 3 the guest leaves the film damaged, so a lower way probably exists, which may be a collective one.", "The search in cell 3 was still finding lower chains or sites near its end."]}, "run_times": ["further relaxations at one charge, in r²SCAN at the searches' cutoff, in our DFT code, 2 runs (106 atoms): 215 to 333 s each on one H100.", "a stretch of the search for hops, in r²SCAN at the searches' cutoff, in our DFT code, 5 runs (106 atoms): 1,075 to 3,640 s each on one H100.", "searches for saddles and their ends with a learned potential, and not DFT, 4 runs (106 atoms): 462 to 570 s each on one shared H100.", "saddles from proposed paths, in r²SCAN at the searches' cutoff, in our DFT code, 2 runs (106 atoms): 440 to 923 s each on one H100.", "bands that could complete a lower chain, in r²SCAN at the searches' cutoff, in our DFT code, 2 runs (106 atoms): 138 to 147 s each on one H100.", "single points in r²SCAN, with the search for lower states, in our DFT code, 8 runs (105 to 106 atoms): 182 to 1,802 s each on 8 vCPUs (AMD EPYC 9755).", "single points in r²SCAN, then r²SCAN+rVV10, then PBEsol, with the search for lower states, in our DFT code, 5 runs (106 atoms): 547 to 1,045 s each on 8 vCPUs (AMD EPYC 9755).", "single points in HSE06, then DD-PBE0, with the search for lower states, in our DFT code, 5 runs (106 atoms): 43 to 64 s each on one H100.", "relaxations of the film with the guest taken out, in r²SCAN at the searches' cutoff, in our DFT code, 2 runs (105 atoms): 669 to 691 s each on 4 vCPUs (AMD EPYC 9755)."]}